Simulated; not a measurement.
{"formula": "Sc6NiRh5", "space_group": "Immm", "property": "electric field gradients and quadrupole couplings", "method": {"name": "r²SCAN", "program": "our DFT code", "known_error": "In our tests on 74 crystals, 83 quadrupole couplings of various elements lay typically 10% from the measured ones, and within 25% four times in five, though small ones can be far off."}, "notes": ["The gradients are for atoms at rest. Vzz is the tensor's principal value of largest size. A coupling is the size of eQVzz/h, for the isotope's tabulated quadrupole moment Q (Stone, IAEA, INDC(NDS)-0833, 2021). A site's number counts its element's sites in the structure's order.", "The gradient at Ni is less sure than the known error says. In our repeats of gradients over 0.3 × 10²¹ V/m² that passed our other checks, our DFT code's and VASP's sizes differed by over a quarter at 17 of 48 sites of Ni and 12 of 44 of Ir, against 4% of all others."], "caution": "Some of these results are doubtful; see the notes after them.", "values": {"sites": {"Sc1": {"Vzz_1e21_V_per_m2": 0.64, "asymmetry": 0.83, "Vzz_axis": "along a", "isotope": "45Sc", "quadrupole_coupling_size_MHz": 3.38, "highest_NQR_line_MHz": 0.671}, "Sc2": {"Vzz_1e21_V_per_m2": 0.42, "asymmetry": 0.71, "Vzz_axis": "along its bonds to Ni and Rh", "isotope": "45Sc", "quadrupole_coupling_size_MHz": 2.25, "highest_NQR_line_MHz": 0.457}, "Ni": {"Vzz_1e21_V_per_m2": -0.32, "asymmetry": 0.23, "isotope": "61Ni", "quadrupole_coupling_size_MHz": 1.25, "highest_NQR_line_MHz": 0.632}, "Rh1": {"Vzz_1e21_V_per_m2": 1.37, "asymmetry": 0.31}, "Rh2": {"Vzz_1e21_V_per_m2": -0.98, "asymmetry": 0.74}, "Rh3": {"Vzz_1e21_V_per_m2": -0.25, "asymmetry": 0.65}}}, "structure": {"cell": {"a": 4.531, "b": 6.397, "c": 13.593}, "sites": [["Sc", "4g", 0, 0.2481, 0], ["Sc", "8l", 0, 0.251, 0.3342], ["Ni", "2b", 0, 0.5, 0.5], ["Rh", "2c", 0.5, 0.5, 0], ["Rh", "4i", 0, 0, 0.1665], ["Rh", "4j", 0.5, 0, 0.3337]], "relaxed_in": "r²SCAN", "starting_structure": "a calculated one from the Alexandria database"}, "ground_state": {"method": "r²SCAN", "program": "our DFT code", "energy_above_hull_meV_per_atom": 12, "magnetic_order": "none"}, "notes_on_the_results": {"notes": ["At Sc2, a coarser mesh of k-points changes the gradient by 8%.", "At Ni, Rh1, Rh2 and Rh3, a coarser mesh of k-points may change the gradient by up to a quarter, or by 0.04 × 10²¹ V/m² where it is small.", "Where the asymmetry is near 1, Vzz's sign and axis say little."]}, "run_times": {"this_property": ["Our DFT code, r²SCAN single point with electric field gradients, 2 runs (12 atoms): 12 s (480 k-points) and 22 s (960 k-points) on 16 vCPUs (AMD EPYC)."]}}